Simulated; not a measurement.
{"formula": "CsYScI6", "space_group": "C2", "property": "magnetic ground state among collinear orders", "method": {"name": "r²SCAN+rVV10", "program": "dft", "known_error": "On insulators without a U in our tests, it told rightly whether a magnet has a net moment or is an antiferromagnet in 124 of 135, missed measured ordered moments by 0.4 μB on average, and gave an order to 9 of 22 that really have none. Its competing phases and elements may have used any of our builds. Put on one zero, their energies agreed within 0.13 meV per atom in nine of ten, but about one magnetic run in fifty ended in another state."}, "notes": ["The moments are spins alone, and a site's is that within a sphere whose radius is about 0.4 of its atom's shortest bond.", "The values with spin–orbit coupling rest on a further run, with no atom moved and the spins started along c. All the others leave it out.", "Without a U, the gap in r²SCAN+rVV10 of a compound with moments on an open d shell can be several times too narrow."], "caution": "Some of these results are doubtful; see the notes after them.", "values": {"magnetic_order": "antiferromagnetic", "kind_of_order_is_decided_in_this_method": true, "net_moment_μB_per_formula_unit": 0.0, "site_moments_μB": {"Y": [0.11, -0.11], "Sc": [0.53, -0.53]}, "with_spin_orbit": {"sizes_of_spin_moments_μB": {"Sc": 0.53}}, "without_it_on_the_same_k_points": {"sizes_of_spin_moments_μB": {"Sc": 0.53}}, "list_of_orders": [{"order": "the ground state's order (spins opposed in all of the Sc–Sc pairs at 7.38 Å and all at 9.01 Å)", "energy_meV_per_magnetic_atom": -2.7}, {"order": "spins opposed in all of the Sc–Sc pairs at 7.38 Å and none at 9.01 Å", "energy_meV_per_magnetic_atom": -2.7}, {"order": "spins opposed in half of the Sc–Sc pairs at 7.38 Å and none at 9.01 Å", "energy_meV_per_magnetic_atom": -1.5}, {"order": "spins opposed in half of the Sc–Sc pairs at 7.38 Å and all at 9.01 Å", "energy_meV_per_magnetic_atom": -1.4}, {"order": "parallel spins", "energy_meV_per_magnetic_atom": 0}]}, "structure": {"cell": {"a": 7.501, "b": 12.723, "c": 9.012, "beta": 93.28}, "sites": [["Cs", "2a", 0, 0, 0], ["Y", "2b", 0, 0.6496, 0.5], ["Sc", "2b", 0, 0.35, 0.5], ["I", "4c", 0.13, 0.4955, 0.2793], ["I", "4c", 0.1544, 0.1775, 0.3143], ["I", "4c", 0.1645, 0.8282, 0.3182]], "relaxed_in": "r²SCAN+rVV10", "starting_structure": "a calculated one from the Alexandria database"}, "ground_state": {"method": "r²SCAN+rVV10", "program": "dft", "energy_above_hull_meV_per_atom": 61}, "notes_on_the_results": {"notes": ["By their coarse meshes of k-points, the list's energies can be several meV off.", "Spins are opposed in all of the Sc–Sc pairs at 7.38 Å and in none at 7.50 Å. With its spins parallel, the net moment is 1.00 μB per formula unit, which counts the spin outside the spheres too.", "This is the lowest state found from seven collinear starts. The list's distances and energies, per Sc, are from rougher runs with fewer k-points, on the structure relaxed from parallel spins. With the full k-points, and relaxed only where that promised a gain, this state lies 2.7 meV per Sc below parallel spins. Relaxing this order promised next to no gain, so its structure is the one to which the parallel start relaxed. The list leaves out further states, from −0.1 up."]}}